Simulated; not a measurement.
{"formula": "CsNaSeCl6", "space_group": "P312", "property": "relaxed structure and formation energy", "method": {"name": "r²SCAN+rVV10", "program": "dft"}, "notes": ["A learned potential took the relaxation's first steps, and DFT finished it. No distortion of lower symmetry was looked for, except any that an order of spins or orbitals brings, so the crystal may be unstable against one.", "The hull is built from a list of measured and predicted phases of these elements, in the same method. Most of those were relaxed by a learned potential and then loosely by DFT, which in a few left the potential's cell as it was.", "The formation energy is relative to bcc Cs, bcc Na, trigonal Se and Cl₂ molecules.", "Our list of phases has no other structure of this formula, so none was compared.", "The gap of a halide in r²SCAN+rVV10 is typically 25 to 35% too narrow, by our tests."], "structure": {"cell": {"a": 6.775, "c": 7.517}, "sites": [["Cs", "1a", 0, 0, 0], ["Na", "1d", "1/3", "2/3", 0.5], ["Se", "1f", "2/3", "1/3", 0.5], ["Cl", "6l", 0.3837, 0.0369, 0.6876]], "relaxed_in": "r²SCAN+rVV10", "before_relaxation": {"source": "a calculated one from the Alexandria database", "space_group": "P312", "cell": {"a": 7.001, "c": 7.548}, "sites": [["Cs", "1a", 0, 0, 0], ["Na", "1d", "1/3", "2/3", 0.5], ["Se", "1f", "2/3", "1/3", 0.5], ["Cl", "6l", 0.3931, 0.043, 0.6874]]}}, "values": {"formation_energy_eV_per_atom": -1.264, "energy_above_hull_meV_per_atom": 83, "cohesive_energy_eV_per_atom": 2.65, "band_gap_eV": 3.33, "gap_is_direct": false, "least_direct_gap_eV": 3.43, "density_g_per_cm3": 2.49, "volume_Å3_per_atom": 33.2, "magnetic_order": "none", "dimensions_of_bonding": 3, "is_polar": false, "nearest_neighbours_Å": {"Se–Cl": 2.42, "Na–Cl": 2.75, "Cs–Cl": 3.42}, "neighbours": {"Cs": "6 Cl at 3.42 Å [CsCl₆ octahedron, angles 78 to 107°]", "Na": "6 Cl at 2.75 Å [NaCl₆ octahedron, angles 75 to 96°]", "Se": "6 Cl at 2.42 Å [SeCl₆ octahedron]", "Cl": "1 Se at 2.42 Å, 1 Na at 2.75 Å and 1 Cs at 3.42 Å"}, "lowest_mixture_of_other_formulas": [{"formula": "Cs2SeCl6", "space_group": "Fm-3m", "share_of_atoms": 0.5, "formation_energy_eV_per_atom": -1.451, "structure_is_from": "the Materials Project"}, {"formula": "SeCl4", "space_group": "C2/c", "share_of_atoms": 0.278, "formation_energy_eV_per_atom": -0.523, "structure_is_from": "the Materials Project"}, {"formula": "NaCl", "space_group": "Fm-3m", "share_of_atoms": 0.222, "formation_energy_eV_per_atom": -2.147, "structure_is_from": "the Materials Project"}], "energy_above_that_mixture_meV_per_atom": 83}, "notes_on_the_results": {"notes": ["Through its 6 Cl, Na shares edges with 3 Se. Through its 6 Cl, Se shares edges with 3 Na. That count leaves out Cs.", "No moments survive from a start with parallel spins.", "The band gap is indirect, from A to a point near k = (0.33, 0.33, 0.33). The least direct gap lies at a point near k = (0.33, 0.33, 0.42). Here k is in the reciprocal axes of the conventional cell."], "on_the_method": {"known_error": "On compounds with a large volume per atom in our tests, it missed measured formation enthalpies by 0.06 eV per atom and volumes by 1.7% on average. Its competing phases and elements may have used any of our builds. Put on one zero, their energies agreed within 0.13 meV per atom in nine of ten, but about one magnetic run in fifty ended in another state."}}, "run_times": {"relaxation_and_ground_state": ["The learned potential PET-MAD, first guess at the structure, which DFT may not use (9 atoms): 13 s on 4 vCPUs (AMD EPYC).", "r²SCAN+rVV10 single point, 2 runs (9 atoms): 8 s (150 k-points) and 9 s (48 k-points, spin-polarised) on 4 vCPUs (AMD EPYC).", "r²SCAN+rVV10 relaxation (9 atoms, 48 k-points, 6 steps): 11 s on 4 vCPUs (AMD EPYC).", "r²SCAN+rVV10 single point with band energies, 2 runs (9 atoms, 48 k-points): 10 s (bands at 34 k-points) and 12 s (bands at 16 k-points) on 4 vCPUs.", "Together these used 4.2 vCPU-minutes."]}}